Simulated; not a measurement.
{"formula": "K2AcUSe4", "space_group": "P2/m", "property": "effective masses", "method": {"name": "r²SCAN+rVV10 without spin–orbit coupling or phonons, as the bare bands' conductivity masses, averaged over each edge's carriers at 300 K", "program": "The DFT code and BoltzTraP2 26.3.1", "known_error": "We have no test on magnets or on f bands, whose masses depend strongly on the functional."}, "notes": ["A carrier's mass is the harmonic mean over directions.", "The distance to the next band is the least at one k-point, among the states within 0.1 eV of the edge.", "A density-of-states mass is that of one band with both spins which would hold as many carriers.", "The moments are held in their order, which a real crystal may have lost at 300 K. Another order, even of nearly the same energy, can halve or double a heavy mass.", "Values are capped at 50 mₑ. A heavier mass is only rough, and the interpolation's noise can make it far too light.", "In reality an actinide's 5f bands are much changed by spin–orbit coupling and by correlation, which are left out, so the figures for any edge that is made of them are only a rough guide.", "Coordinates of k are in the reciprocal axes of the conventional cell.", "The remaining notes are on the crystal's structure and ground state.", "A partly filled 5f shell has several states in r²SCAN, and a calculation can end in one that is up to 0.1 eV per atom above the lowest, with another gap and another ranking of the magnetic orders.", "The ground state's moments on uranium are the spins alone, without the orbital moments that spin–orbit coupling brings. The real moments on uranium, and their order, may be quite different, or they may vanish.", "r²SCAN puts the filled 5f levels of uranium too high and the empty ones too low, so the real gap may be much wider than r²SCAN's.", "With spin–orbit coupling a gap in r²SCAN+rVV10 is usually too narrow, so it needn't be nearer the real one than the gap without.", "r²SCAN+rVV10 can choose the wrong magnetic order, or give one to a crystal that really has none."], "caution": "Some of these results are doubtful; see the notes after them.", "values": {"electron_mass_mₑ": 0.44, "electron_masses_by_direction_mₑ": {"at 4° from a": 0.32, "along b": 0.39, "at 4° from the normal to the ab plane": 0.82}, "electron_density_of_states_mass_mₑ": 0.38, "effective_density_of_conduction_states_at_300_K_per_cm3": 5.9e+18, "conduction_bottom_at": "zone-boundary point k = (0.5, 0.5, −0.5)", "distance_to_the_next_conduction_band_of_its_spin_eV": 0.08, "distance_to_the_conduction_bottom_of_the_other_spin_eV": 0.29, "hole_mass_mₑ": 0.87, "hole_masses_by_direction_mₑ": {"along b": 0.31, "at 2° from a": 4.5, "at 2° from the normal to the ab plane": "over 50"}, "hole_density_of_states_mass_mₑ": 1.4, "effective_density_of_valence_states_at_300_K_per_cm3": 4.1e+19, "valence_top_at": "Γ", "distance_to_the_next_valence_band_of_its_spin_eV": 0.09, "distance_to_the_valence_top_of_the_other_spin_eV": 2.37}, "structure": {"cell": {"a": 7.68, "b": 4.424, "c": 7.998, "beta": 108.62}, "sites": [["K", "1a", 0, 0, 0], ["K", "1e", 0.5, 0.5, 0], ["Ac", "1f", 0, 0.5, 0.5], ["U", "1g", 0.5, 0, 0.5], ["Se", "2m", 0.2519, 0, 0.7211], ["Se", "2n", 0.2725, 0.5, 0.2851]], "relaxed_in": "r²SCAN+rVV10", "starting_structure": "a calculated one from the Alexandria database"}, "ground_state": {"method": "r²SCAN+rVV10", "program": "dft", "energy_above_hull_meV_per_atom": 13, "magnetic_order": "ferromagnetic", "kind_of_order_is_decided_in_this_method": false}, "notes_on_the_results": {"notes": ["Spin–orbit coupling, which is left out, takes much of r²SCAN+rVV10's gap, so the real masses may be far from these, and even several times lighter.", "Holes, whose edge lies at Γ: 0.31 mₑ along b, 4.45 at 2° from a and 63 at 2° from the normal to the ab plane, with a harmonic mean of 0.87. Their density-of-states mass, that of one band with both spins which would hold as many carriers as all their valleys do, is 1.38 mₑ. At the edge's own wavevector, the next band of its spin lies 0.17 eV lower. Among the states within 0.1 eV of the edge, that vertical distance falls to about 0.09 eV. The other spin's edge lies about 2.37 eV lower.", "HSE06 puts the valence top at zone-boundary point k = (0.5, 0.5, −0.5), so the holes' masses may differ from these.", "The gap of these bands, 0.18 eV, is well under HSE06's, 1.14, so their edges may be other states than the real ones, or have other shapes.", "The remaining notes are on the crystal's structure and ground state.", "The magnetic order is undecided, since the states that were compared may fill their orbitals differently.", "The gap depends on the magnetic order: on the k-points of the final runs in r²SCAN+rVV10, an order with opposed spins at +5.1 meV per U has a gap about 0.4 eV wider than the given order's."]}, "run_times": {"this_property": ["r²SCAN+rVV10 single point with band energies, 6 runs (8 atoms, 144 k-points, spin-polarised): from 74 s to 3.4 min (both of those: bands at 320 k-points) on 16 vCPUs, summing to 13 min.", "BoltzTraP2, band interpolation and Boltzmann transport (8 atoms, 7 bands, 607 irreducible k-points): 28 s on 4 vCPUs (AMD EPYC).", "Together these used 3.6 vCPU-hours."]}}